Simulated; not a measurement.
{"formula": "Y2CoSn2", "space_group": "C2/m", "property": "orbital make-up of the electronic states", "method": {"name": "r²SCAN, with Löwdin's projections of the states", "program": "our DFT code", "known_error": "In our tests on 61 crystals, our DFT code and VASP agreed within 0.05 eV on a centre and 1 point on a share nine times in ten, but another choice of orbitals often changes a share by 10 to 60% of itself, and typically moves a centre by 0.1 eV, or by 0.3 for an early metal's d and 0.7 for a metal's p."}, "notes": ["Our DFT code projects the states on free atoms' orbitals, made orthogonal by Löwdin's method, and our own script averages over energy, so counts and shares are approximate.", "A shell's centre is the mean energy of the middle 80% of its filled states, over all its element's atoms, and its marks are the means around their 10% and 90% points. Its count includes its share of the bonds, so a formally empty shell has one too.", "Energies are from the Fermi level, and states are counted down to −12 eV, or −17 for Y 4d, Sn 5s and Sn 5p. A shell may have gaps between its marks, so its centre is a mean and needn't be a level. Weight in a distant band can pull a mark far out, and the centre too.", "Densities of states are of both spins, and are converged to about 5%, except beside narrow peaks and in dips. Those at the Fermi level are averaged over about 0.1 eV, so beside a steep edge they take in its tail.", "The rest of the states lies in shells that aren't named, such as most elements' outer s, or in no orbital, as between the atoms. Most metals' empty p shells aren't projected on, so their neighbours' counts and shares take in part of that weight.", "The d shell of Y is wide enough to take in part of the neighbours' states, so its weight in the filled states and at the Fermi level can be too high.", "These states are calculated without spin–orbit coupling, which would split Sn 5p.", "The remaining notes are on the crystal's structure and ground state.", "r²SCAN puts the magnetic metals Cr, Fe and Co too low in energy beside many of their compounds, so one that has been made can seem unstable, most of all where that element is among its competing phases.", "r²SCAN can give a metal moments that are too large, or that the real one lacks, and can choose the wrong order."], "values": {"filled_shells": {"Y 4d": {"electrons_per_atom": 2.1, "centre_eV": -2.03, "lower_mark_eV": -6.3, "upper_mark_eV": -0.4}, "Co 3d": {"electrons_per_atom": 7.9, "centre_eV": -1.83, "lower_mark_eV": -3.1, "upper_mark_eV": -0.6}, "Sn 5s": {"electrons_per_atom": 1.4, "centre_eV": -7.78, "lower_mark_eV": -9.2, "upper_mark_eV": -4.5}, "Sn 5p": {"electrons_per_atom": 3.1, "centre_eV": -2.61, "lower_mark_eV": -5.1, "upper_mark_eV": -0.9}}, "states_at_the_fermi_level_per_eV_per_atom": 0.42, "mean_states_per_eV_per_atom_in_ranges_from_the_fermi_level": {"−1.5 to 0 eV": 0.93, "−0.3 to 0 eV": 0.44, "0 to 0.3 eV": 0.54, "0 to 1.5 eV": 0.59}, "shares_at_the_fermi_level_percent": {"Y 4d": 43, "Co 3d": 30, "Sn 5p": 19, "Sn 5s": 1, "the rest": 7}, "states_at_the_fermi_level_per_eV_per_atom_of_its_element": {"Y 4d": 0.45, "Co 3d": 0.62, "Sn 5s": 0.016, "Sn 5p": 0.19}}, "structure": {"cell": {"a": 10.976, "b": 4.382, "c": 10.911, "beta": 116.53}, "sites": [["Y", "4i", 0.0002, 0, 0.1691], ["Y", "4i", 0.1879, 0, 0.6222], ["Co", "4i", 0.2804, 0, 0.1708], ["Sn", "4i", 0.3377, 0, 0.9436], ["Sn", "4i", 0.4747, 0, 0.6195]], "relaxed_in": "r²SCAN", "starting_structure": "a calculated one from the Open Quantum Materials Database"}, "ground_state": {"method": "r²SCAN", "program": "our DFT code", "energy_above_hull_meV_per_atom": 62, "magnetic_order": "antiferromagnetic"}, "notes_on_the_results": {"notes": ["Within 1.5 eV of the Fermi level the density of states, per eV and atom and averaged over about 0.1 eV, is highest (1.43) at −1.25 eV. Within 1.5 eV of the Fermi level it is lowest (0.39) at −0.10 eV."]}, "run_times": {"this_property": ["Our DFT code, r²SCAN single point with density of states (20 atoms, 140 k-points, 756-point k-mesh for the density of states, spin-polarised): 9.0 min on 16 vCPUs (AMD EPYC)."]}}